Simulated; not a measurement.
{"formula": "TiW2B2", "space_group": "P4/mbm", "property": "optical response and colour of a metal", "method": {"name": "r²SCAN", "program": "dft", "known_error": "In our tests on 21 metals, its reflectance near 633 nm missed the measured one by 4 percentage points in the median, but by 19 to 28 in copper, TiN and AuAl₂, and in an earlier test by 38 in VN."}, "notes": ["The spectrum is that of independent particles, without local fields or spin–orbit coupling. The free electrons' damping isn't calculated, but taken as 0.1 eV. The transitions between bands are smeared by 0.1 eV, and their lifetimes, which would smooth peaks and dips, are left out.", "A reflectance is a flat surface's at normal incidence, and the colour is that of its mirror reflection in daylight. They and ε are means over polarisations. The film is free-standing and has that mean ε, and the sunlight is AM1.5G. The sphere is far smaller than the wavelength, and a value for a range is a mean over photon energy.", "The lowest plasmon is taken as the first energy at which ε₁ rises through zero with an ε₂ under 2, or under 5 if that zero is sharp."], "structure": {"cell": {"a": 5.971, "c": 3.155}, "sites": [["Ti", "2a", 0, 0, 0], ["W", "4h", 0.176, 0.676, 0.5], ["B", "4g", 0.3879, 0.8879, 0]], "relaxed_in": "r²SCAN", "starting_structure": "a calculated one from the Alexandria database"}, "values": {"unscreened_plasma_energy_of_free_electrons_eV": 3.59, "least_unscreened_plasma_energy_over_polarisations_eV": 3.39, "polarisation_of_plasmon_and_onset": "along c", "lowest_plasmon_eV": null, "interband_onset_eV": null, "reflectance_percent": {"450 nm": 52, "550 nm": 57, "633 nm": 56, "650 nm": 56}, "permittivity_at_633_nm": {"ε1": 6.2, "ε2": 28}, "interband_ε2": {"0.5 eV": 51, "0.75 eV": 52, "1 eV": 45, "1.25 eV": 38, "1.5 eV": 31, "2 eV": 28, "3 eV": 15, "5 eV": 13}, "colour_CIELAB": {"L*": 80, "a*": -2, "b*": 4, "C*": 5}, "sunlight_absorbed_by_an_opaque_piece_percent": 42, "daylight_through_a_10_nm_film_percent": 17, "width_of_hyperbolic_range_eV": 0.0, "absorption_of_a_small_sphere_in_water_um2_per_um3": {"400 to 700 nm": 12, "700 to 1350 nm": 3.8}, "mean_interband_ε2_from_800_to_2500_nm": 44}, "ground_state": {"method": "r²SCAN", "program": "dft", "energy_above_hull_meV_per_atom": 67, "magnetic_order": "none"}, "notes_on_the_results": {"notes": ["The free electrons' plasma energy is 3.59 eV (3.4 across c and 4.0 along c). The plasmon is given for light polarised along c, where the crystal conducts best. That polarisation's ε₁ first rises through zero at 0.81 eV, but with an ε₂ of 58 that is too damped to count as a plasmon. That polarisation has no plasmon up to 24 eV.", "Up to 8 eV, the mean ε₂ of the transitions between bands has a local peak of 54 at 0.6 eV. For light polarised along c, the ε₂ of the transitions between bands is already over 1 at 0.3 eV, the lowest energy that is looked at, so no onset is given.", "At 633 nm, depending on the polarisation, it reflects 57% across c and 54% along c, a contrast of 3 points.", "The absorption of a small sphere of it in water has no strong, clear peak between 0.5 and 5 eV, but rises to 38 μm² per μm³ by 5 eV. The sphere's plasmon needs ε₁ near −3.5 and a small ε₂.", "From 4.77 eV to 5.79 eV, ε₁ is negative for one polarisation and positive for another, and that is the widest of several such stretches. But to count as hyperbolic it has to be larger in size than ε₂ in both, and no such range is 0.05 eV wide. Within that stretch it comes nearest at 5.44 eV, where ε is −1.0 + 12i across c and 1.4 + 13i along c."]}, "run_times": {"this_property": ["r²SCAN single point with independent-particle optics (10 atoms, 504 k-points, 252-point k-mesh for the optics, 117 bands, k·p interpolation between the k-points): 75 s on 4 vCPUs (Intel Xeon)."]}}